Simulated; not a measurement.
{"step": "cyclo[CH(SiI)CHCHCHCH]* → cyclo[CH(Si)CHCHCHCH]* + I*", "face": "NiSi₂(111)", "about": "Part of a network of reactions for the thermal atomic layer deposition of NiSi2 on itself. The slab was cut from the crystal at rev-vdW-DF2's lattice (a = 5.437 Å), and is 10.9 Å thick, with its lowest 50% of atoms held and Si outermost. In rev-vdW-DF2 it had the lowest surface energy of 18 endings of 9 low-index faces that aren't polar, each in its smallest cell, at chemical potentials midway between those of the film's equilibria with its two neighbouring solids. In rev-vdW-DF2's tests of this slab with Cl, CO and an adatom, a finer k-mesh than the energies' moved an energy of adsorption by up to 0.02 eV (2.5%), a wider cell (where the site was the same) by 0.009 eV (1.1%), and more held layers by 0.01 eV (1.2%), where the percentages are of those energies' mean size.", "method": "Plane-wave PAW DFT in our DFT code. rev-vdW-DF2 made the structures and vibrations, from starts that learned potentials proposed, and r²SCAN+rVV10, optB88-vdW and RPBE are single points on those structures. optB88-vdW is close kin to rev-vdW-DF2, so their agreement shows little, and RPBE has no dispersion, so it binds large fragments too weakly. A star marks what is adsorbed. Each fragment is alone in its cell on a clean face, where a film that grows is crowded and rough. Energies are electronic, with no zero-point energy unless they say so. The slab is Ni36Si72, with its lowest 54 atoms held, in a cell of 1.15 nm² by 27.5 Å, with a dipole correction. Its k-mesh is 2×2 shifted for structures and 3×3 shifted for energies, which are extrapolated from a Gaussian smearing of 0.2 eV. Each energy had a search for lower electronic states. rev-vdW-DF2's also tested for a magnet, and the other methods have spin only where it found one. Wavenumbers are with the slab held still, so by the reduced mass the stretch of a bond to one of its atoms is too low, by up to about half where that atom is much the lighter. Reactants and products are each at their lowest found, and apart, from runs that aren't among those timed here. Atoms count as bonded within 1.22 times the sum of their covalent radii plus 0.1 Å, and hollows of different stacking aren't told apart.", "search": "The learned potential PET-MAD began 18 scans and 40 guesses with the bonds half made, and refined the lowest, which it also tried at 24 other places. Another learned potential climbed from 32 copies of the lowest tops. DFT tried 2 of the lowest paths, and a lower one may exist. Moves between sites and conformers are taken to be faster than the step. One calculator jumped between all these structures, which is the likely cause of any warning on its trajectory's energy.", "known_errors": ["Against 15 barriers of small molecules on Ru, Rh, Ir and NiAl, derived from measurements (three are those of functionals that match molecular beams, one of them RPBE), the mean absolute error was 0.41 eV (46% of the mean size) in rev-vdW-DF2, 0.50 (55%) in r²SCAN+rVV10, 0.35 (39%) in optB88-vdW and 0.16 (18%) in RPBE. On average rev-vdW-DF2 put the 7 from the gas 0.56 eV (77%) too low, the 5 splittings on the surface 0.29 eV (31%) too low and the 3 recombinations 0.28 eV (22%) too high. In rev-vdW-DF2, 29 differences between them of over 0.2 eV (0.87 on average) were 58% off, and 86% had the right sign. So rev-vdW-DF2 missed our pass mark (0.2 eV and 25%, with differences under 50% off and 85% right in sign). RPBE met it. Trends between faces are barely tested. No measured case had a halogen, a precursor or a large ligand, or was on Mo or a silicide.", "A random 162 steps were searched again on PET-MAD alone, about three times as hard and from another seed. In rev-vdW-DF2 its top was over 0.1 eV lower (about 14% of a typical barrier) in 24, and that much higher in 11. Only 10 of the lower ones were converged saddles that lead to the products, and those were at most 0.5 eV lower.", "As a test of the program alone, VASP made r²SCAN+rVV10 single points on the same structures for 1099 steps of smaller fragments without spin. Its barriers differed from our DFT code's by a mean 0.004 eV (0.6% of their mean size), and by at most 0.03."], "outcome": "The top is a saddle that was converged on DFT's forces, with a negative curvature along its mode. DFT relaxations from its two sides gave the structures before and after it. Those could stop at 0.05 eV/Å, so either may be a shelf and no true minimum.", "top_above_the_reactants_eV": {"rev-vdW-DF2": 0.16, "r²SCAN+rVV10": 0.2, "optB88-vdW": 0.15, "RPBE": 0.17, "range": "0.05 eV, 29% of their mean size (0.05 eV without RPBE)"}, "reaction_energy_eV": {"rev-vdW-DF2": -0.02, "r²SCAN+rVV10": -0.06, "optB88-vdW": -0.04, "RPBE": -0.07, "range": "0.05 eV, of values near zero (0.04 eV without RPBE)", "signs": "too near zero to tell"}, "rates": {"about": "By transition-state theory, at kT/h over the highest in free energy of the top and the two sides, with no tunnelling, diffusion or count of equivalent paths. Where two fragments meet, a constant is per site, and is to be multiplied by both coverages. The adsorbate's atoms vibrate harmonically on a rigid slab, with imaginary modes and those under 50 cm⁻¹ raised to that, which understates the entropy of what is loosely bound.", "°C": [200, 300, 400], "forward": {"rev-vdW-DF2_zero_point_change_to_the_top_eV": -0.01, "rev-vdW-DF2_prefactor_over_the_top_at_300_°C_per_s": "2.0e+12", "log10_rate_constant_per_s": {"rev-vdW-DF2": [10.8, 11.0, 11.2], "r²SCAN+rVV10": [10.3, 10.7, 10.9], "optB88-vdW": [10.8, 11.1, 11.3], "RPBE": [10.6, 10.9, 11.2], "range": [0.5, 0.4, 0.4], "range_without_RPBE": [0.5, 0.4, 0.4]}}, "backward": {"rev-vdW-DF2_zero_point_change_to_the_top_eV": -0.01, "rev-vdW-DF2_prefactor_over_the_top_at_300_°C_per_s": "2.3e+12", "log10_rate_constant_per_s": {"rev-vdW-DF2": [10.5, 10.9, 11.1], "r²SCAN+rVV10": [9.7, 10.2, 10.5], "optB88-vdW": [10.4, 10.7, 11.0], "RPBE": [9.9, 10.3, 10.6], "range": [0.8, 0.7, 0.6], "range_without_RPBE": [0.8, 0.7, 0.6]}}}, "in_rev-vdW-DF2": {"apart": {"cyclo[CH(SiI)CHCHCHCH]*": "Si to 1 Ni and 2 Si; C to 1 Si (×2)", "I*": "I to 1 Si", "cyclo[CH(Si)CHCHCHCH]*": "Si to 1 Ni and 2 Si; C to 1 Si (×2)"}, "along_the_path": {"before": {"eV_against_the_top_on_the_structures_mesh": -0.18, "parting_I1–Si2_Å": 2.55, "bonded": "Si to 1 Ni and 2 Si; C to 1 Si (×2)"}, "top": {"eV_against_the_top_on_the_structures_mesh": 0.0, "parting_I1–Si2_Å": 3.06, "bonded": "I to 1 Si; Si to 1 Ni and 2 Si; C to 1 Si (×2)"}, "after": {"eV_against_the_top_on_the_structures_mesh": -0.19, "parting_I1–Si2_Å": 4.19, "bonded": "I to 1 Si; Si to 1 Ni and 2 Si; C to 1 Si (×2)"}}, "at_the_top": {"bonds_to_the_slab_Å": {"I1–Si(s)": [2.75], "Si2–Si(s)": [2.35, 2.41], "Si2–Ni(s)": [2.38], "C5–Si(s)": [1.98], "C7–Si(s)": [2.02]}, "own_bonds_Å": {"I1–Si2": 3.06, "Si2–C3": 1.96, "C3–C5": 1.56, "C5–C7": 1.59, "C7–C9": 1.49, "C3–C11": 1.5, "C9–C11": 1.35}, "bader_charge_e": -1.11, "bader_charges_e": {"I1": -0.35, "Si2": 0.79, "C3": -0.57, "C5": -0.56, "C7": -0.5, "C9": -0.03, "C11": -0.05}, "work_function_eV": {"clean": 4.74, "with_it": 4.42}, "d_band_centre_of_the_bonded_atoms_when_clean_eV": -2.67, "largest_move_of_a_slab_atom_Å": 0.29, "wavenumbers_cm-1": "50i 39 79 101 134 161 209 261 285 305 347 466 599 643 707 733 751 829 895 918 978 1004 1030 1056 1076 1100 1137 1204 1214 1318 1570 2897 2928 2955 3079 3101", "structure_Å": "I1 0.00 0.00 2.67; Si2 -2.43 -1.34 1.39; C3 -3.93 -1.60 2.62; H4 -3.65 -2.39 3.34; C5 -5.23 -1.95 1.84; H6 -5.77 -2.74 2.39; C7 -6.13 -0.64 1.90; H8 -7.14 -0.90 2.26; C9 -5.41 0.24 2.86; H10 -5.79 1.21 3.17; C11 -4.23 -0.27 3.26; H12 -3.52 0.23 3.93; Si(s) 0.87 0.44 0.10; Ni(s) -3.01 -1.74 -0.88; Si(s) -2.89 0.53 0.04; Si(s) -1.04 -2.83 0.10; Si(s) -4.95 -2.72 0.05; Si(s) -6.64 0.29 0.17"}}, "run_times": ["a search for a fragment's poses with the learned potential PET-MAD (120 atoms): 1,280 s on 16 vCPUs (AMD EPYC).", "a search for a step's saddles with the learned potential PET-MAD (120 atoms): 1,188 s on 16 vCPUs (Intel Xeon).", "rev-vdW-DF2 search for a saddle and its ends in our DFT code, with the learned potential PET-MAD choosing the steps (120 atoms): 1,746 s on 16 vCPUs (Intel Xeon).", "rev-vdW-DF2 relaxation of a slab in our DFT code (108 atoms): 33 s on 16 vCPUs (AMD EPYC).", "rev-vdW-DF2 single point on a slab in our DFT code, with a search for lower electronic states, 3 runs (108 to 120 atoms): 26 to 446 s each on 16 vCPUs (AMD EPYC, Intel Xeon).", "r²SCAN+rVV10 single point on a slab in our DFT code, with a search for lower electronic states, 2 runs (108 to 120 atoms): 128 to 408 s each on 16 vCPUs (AMD EPYC, Intel Xeon).", "optB88-vdW single point on a slab in our DFT code, with a search for lower electronic states, 2 runs (108 to 120 atoms): 47 to 315 s each on 16 vCPUs (AMD EPYC, Intel Xeon).", "RPBE single point on a slab in our DFT code, with a search for lower electronic states, 2 runs (108 to 120 atoms): 45 to 48 s each on 16 vCPUs (AMD EPYC).", "searches for saddles and their ends with a learned potential, and not DFT (120 atoms): 26 s on one shared H100.", "rev-vdW-DF2 force constants of an adsorbate by finite differences in our DFT code, 2 runs (120 atoms): 896 to 1,514 s each on 16 vCPUs (Intel Xeon)."]}